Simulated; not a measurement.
{"formula": "ZrSeS", "space_group": "P3m1", "property": "electronic permittivity and Born charges", "method": {"name": "HSE06 perturbation theory, with the ions held, on the structure from r²SCAN+rVV10", "program": "dft", "known_error": "In our tests of HSE06 on 19 crystals without moments, the electronic permittivity was typically 2% from the measured one, and at worst 35% too low."}, "notes": ["The indices and the reflectance, at normal incidence, hold well below the gap and above the vibrations, and the polarisability is by Clausius and Mossotti's relation. A single permittivity is a mean over directions, and the single index and the reflectance follow from the mean electronic permittivity. The principal indices are listed lowest first, and the birefringence is their spread.", "Tensors have x along a and y in the plane of a and b, and a Born tensor is that of the atom at its site's listed position, with a row for each direction of the field.", "The structure's stability wasn't tested in HSE06."], "caution": "Some of these results are doubtful; see the notes after them.", "structure": {"cell": {"a": 3.731, "c": 6.029}, "sites": [["Zr", "1a", 0, 0, 0], ["Se", "1b", "1/3", "2/3", 0.2686], ["S", "1c", "2/3", "1/3", 0.7697]], "relaxed_in": "r²SCAN+rVV10", "starting_structure": "a calculated one from the Materials Project"}, "values": {"electronic_permittivity": 8.53, "refractive_index": 2.92, "principal_refractive_indices": [2.298, 3.187, 3.187], "birefringence": 0.89, "reflectance_below_the_gap": 0.24, "electronic_polarisability_Å3_per_formula_unit": 12.4, "electronic_permittivity_tensor": [[10.2, 0, 0], [0, 10.2, 0], [0, 0, 5.28]], "born_charges_e": [{"site": "Zr", "mean": 5.13, "tensor": [[6.76, 0, 0], [0, 6.76, 0], [0, 0, 1.85]]}, {"site": "Se", "mean": -2.41, "tensor": [[-3.22, 0, 0], [0, -3.22, 0], [0, 0, -0.77]]}, {"site": "S", "mean": -2.72, "tensor": [[-3.54, 0, 0], [0, -3.54, 0], [0, 0, -1.08]]}]}, "ground_state": {"method": "r²SCAN+rVV10", "program": "dft", "energy_above_hull_meV_per_atom": 0, "magnetic_order": "none"}, "notes_on_the_results": {"notes": ["Where the gap without exact exchange is narrow or closed, as it is here, HSE06's electronic permittivity can be far off.", "The remaining notes are on the crystal's structure and ground state.", "At its size, the gap in r²SCAN+rVV10 is typically 20 to 40% too narrow, by our tests, and can be under half the real one."]}, "run_times": {"this_property": ["HSE06 single point (3 atoms, 75 k-points): 6 s on 16 vCPUs (AMD EPYC).", "HSE06 DFPT permittivity and Born charges with their ground state (3 atoms, 75 k-points, 1,568-point k-mesh for the field's response in a reduced basis, 32-point k-mesh for the exact exchange in that response): 4.9 min on 16 vCPUs (AMD EPYC).", "Together these used 80 vCPU-minutes."]}}